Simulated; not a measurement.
{"formula": "Sr2ZnGe2O7", "space_group": "P-42_1m", "property": "Bader charges", "method": {"name": "r²SCAN, with Bader's analysis of the density", "program": "our DFT code", "known_error": "In our tests on over 100 crystals, our DFT code's and VASP's mean charges of an element differed by 0.01 e in the median, and by about 0.3 e at most, in perchlorates, where our DFT code's match a calculation with all the electrons."}, "notes": ["A Bader charge is not an oxidation state: in a salt it's usually smaller, and in an alloy it also counts how the atoms share the space.", "Our own script averages the atoms' charges, and gives any maximum of the density on a bond between two like atoms of a non-metal or metalloid to those atoms.", "The remaining notes are on the crystal's structure and ground state.", "The gap in r²SCAN is typically 20 to 30% too narrow, by our tests."], "structure": {"cell": {"a": 8.153, "c": 5.33}, "sites": [["Sr", "4e", 0.1651, 0.6651, 0.4932], ["Zn", "2a", 0, 0, 0], ["Ge", "4e", 0.3569, 0.8569, 0.0474], ["O", "2c", 0, 0.5, 0.8199], ["O", "4e", 0.3616, 0.8616, 0.7245], ["O", "8f", 0.082, 0.1787, 0.7931]], "relaxed_in": "r²SCAN", "starting_structure": "a measured one from the Crystallography Open Database"}, "values": {"mean_charges_e": {"Sr": 1.67, "Zn": 1.33, "Ge": 2.39, "O": -1.35}, "mean_basin_volumes_Å3": {"Sr": 17.4, "Zn": 10.6, "Ge": 8.4, "O": 16.4}}, "ground_state": {"method": "r²SCAN", "program": "our DFT code", "energy_above_hull_meV_per_atom": 0, "magnetic_order": "none"}, "run_times": {"this_property": ["Our DFT code, r²SCAN single point with Bader charges (24 atoms, 175 k-points): 41 s on 4 vCPUs (AMD EPYC)."]}}